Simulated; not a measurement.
{"series": "TaCp(CO)4* → TaCp(CO)3* + CO* (Cp is cyclopentadienyl, C5H5) on Al₃Ta(110)", "what_changes": "the layer that covers the face", "about": "These values are gathered from the members' own records, and the series may have further members that aren't given here. A pair of members is compared in the methods that have both. The methods disagree on it if two put it in opposite orders, each by more than any stated margin, and it's otherwise too close to tell if one is within that margin. Signs are counted likewise. A percentage is null where the mean size is within the margin. Agreement between methods doesn't show that they're right.", "quantities": [{"quantity": "the top above the free molecule, in eV", "methods_and_checks": ["Plane-wave PAW DFT. rev-vdW-DF2 made the structures and vibrations, from starts that learned potentials proposed, and r²SCAN+rVV10, optB88-vdW and RPBE are single points on those structures. optB88-vdW is close kin to rev-vdW-DF2, so their agreement shows little. RPBE has no dispersion, so it binds large fragments too weakly, to the slab and to each other. A star marks what is adsorbed. Energies are electronic, with no zero-point energy unless they say so. PET-MAD ran with D3 dispersion. A covered cell keeps its whole layer, and no barrier to getting through that is counted. Against 15 barriers of small molecules on Ru, Rh, Ir and NiAl, derived from measurements (three are those of functionals that match molecular beams, one of them RPBE), the mean absolute error was 0.41 eV (46% of the mean size) in rev-vdW-DF2, 0.50 (55%) in r²SCAN+rVV10, 0.35 (39%) in optB88-vdW and 0.16 (18%) in RPBE. On average rev-vdW-DF2 put the 7 from the gas 0.56 eV (77%) too low, the 5 splittings on the surface 0.29 eV (31%) too low and the 3 recombinations 0.28 eV (22%) too high. In rev-vdW-DF2, 29 differences between them of over 0.2 eV (0.87 on average) were 58% off, and 86% had the right sign. So rev-vdW-DF2 missed our pass mark (0.2 eV and 25%, with differences under 50% off and 85% right in sign). RPBE met it. Trends between faces are barely tested. No measured case had a halogen, a precursor or a large ligand, or was on Mo or a silicide. That check is of clean faces. Among spectators only two values were checked, water's binding among O on Ru and CO's barrier to burning among O on Rh (with 0.44 of a layer, against the measured 0.5), and the mean absolute error was 0.18 eV (20% of the mean size) in rev-vdW-DF2, 0.33 (37%) in r²SCAN+rVV10, 0.18 (21%) in optB88-vdW and 0.27 (30%) in RPBE. These are too few for a pass."], "members": [{"member": "none", "rev-vdW-DF2": -0.58, "r²SCAN+rVV10": -0.65, "optB88-vdW": -0.68, "RPBE": 1.37}, {"member": "Al*, 32 in the cell, or 17.2 a nm²", "rev-vdW-DF2": 0.22, "r²SCAN+rVV10": 0.22, "optB88-vdW": 0.05, "RPBE": 1.79}], "agreement": {"margin": 0.05, "all methods but RPBE": {"on_each_member's_sign": {"agree": 1, "disagree": 0, "too_close_to_tell": 1}, "on_each_pair's_order": {"agree": 1, "disagree": 0}}, "all methods": {"on_each_member's_sign": {"agree": 0, "disagree": 1, "too_close_to_tell": 1}, "on_each_pair's_order": {"agree": 1, "disagree": 0}}, "r²SCAN+rVV10 against rev-vdW-DF2": {"on_each_member's_sign": {"agree": 2, "disagree": 0}, "on_each_pair's_order": {"agree": 1, "disagree": 0}, "mean_difference": -0.035, "mean_absolute_difference_as_percent_of_the_mean_size": 8.8, "mean_absolute_difference_in_changes_between_members_as_percent_of_their_mean_size": 8.8}, "optB88-vdW against rev-vdW-DF2": {"on_each_member's_sign": {"agree": 1, "disagree": 0, "too_close_to_tell": 1}, "on_each_pair's_order": {"agree": 1, "disagree": 0}, "mean_difference": -0.135, "mean_absolute_difference_as_percent_of_the_mean_size": 33.8, "mean_absolute_difference_in_changes_between_members_as_percent_of_their_mean_size": 8.7}, "RPBE against rev-vdW-DF2": {"on_each_member's_sign": {"agree": 1, "disagree": 1}, "on_each_pair's_order": {"agree": 1, "disagree": 0}, "mean_difference": 1.76, "mean_absolute_difference_as_percent_of_the_mean_size": 440.0, "mean_absolute_difference_in_changes_between_members_as_percent_of_their_mean_size": 47.5}}}]}